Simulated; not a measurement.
{"formula": "TiO2", "space_group": "Pbcn", "property": "lattice thermal conductivity", "of": {"temperature_K": 300}, "method": {"name": "the phonons' Boltzmann equation with three-phonon, four-phonon and isotope scattering, and wave-like tunnelling between branches, on forces from r²SCAN", "program": "The DFT code, phono3py 4.13 and FourPhonon 1.3, with our own scripts for the force constants", "known_error": "In our test of r²SCAN near 300 K on 44 crystals that are bonded in three dimensions, it lay typically 13% above single crystals' measured values and 50% above polycrystals', and one in ten was off by a factor of 2."}, "notes": ["The conductivity is a mean over directions, for the perfect lattice as it is at 0 K, whether or not that survives to this temperature.", "The force constants were fitted to the forces in 118 randomly displaced supercells, with Born charges found by perturbation theory with r²SCAN.", "The strongest bonds set the cubic forces' share, which says little of a loosely held atom.", "The carriers' medians are weighted by the heat that each mode carries, and that of the free path needn't be the product of the other two. These medians follow whichever modes still carry the heat, so more scattering can raise them.", "Branches are counted from the lowest at each wavevector.", "The phonons' mesh has 729 wavevectors, and a listed mode's share of the heat is that of all its equivalent wavevectors together. The modes nearest Γ also stand for the longer waves that the mesh misses, so their shares, and those of the lowest frequencies, depend on the mesh.", "Tunnelling between branches is in the conductivity, and is left out of the shares of the heat and of the medians.", "The grains' walls are taken to scatter every phonon. The values by axis within one grain have the bulk crystal's tunnelling.", "Wavevectors q are in the reciprocal axes of the conventional cell.", "The remaining notes are on the crystal's structure and ground state.", "A real form can lie above another if it is made at high pressure or temperature. DFT can also misrank two forms, as r²SCAN puts rutile above anatase, and hcp Co above bcc.", "In a wide-gap oxide of Ti, V, Nb, Ta, Mo or W, the gap in r²SCAN is typically 0 to 15% below the measured edge of absorption, by our tests."], "structure": {"cell": {"a": 4.545, "b": 5.513, "c": 4.894}, "sites": [["Ti", "4c", 0, 0.1757, 0.25], ["O", "8d", 0.2289, 0.1182, 0.5808]], "relaxed_in": "r²SCAN", "starting_structure": "a measured one from the Crystallography Open Database"}, "values": {"conductivity_W_per_m_K": 7.6, "conductivity_by_axis_W_per_m_K": {"a": 8.1, "b": 5.6, "c": 9.1}, "isotopically_pure_conductivity_W_per_m_K": 7.6, "conductivity_in_100_nm_grains_W_per_m_K": 5.7, "conductivity_by_axis_within_one_100_nm_grain_W_per_m_K": {"a": 5.9, "b": 4.1, "c": 6.9}, "frequency_below_which_heat_is_carried_in_100_nm_grains_cm-1": {"50%": 133, "90%": 348}, "percent_of_heat_by_the_lowest_three_branches_in_100_nm_grains": 57, "lattice_thermal_diffusivity_mm2_per_s": 2.5, "isochoric_heat_capacity_MJ_per_m3_K": 3.0, "heat_carriers": {"median_free_path_nm": 21, "median_speed_km_per_s": 4.1, "median_lifetime_ps": 4.1, "percent_of_heat_capacity_that_carries_half_the_heat": 0.83}, "frequency_below_which_heat_is_carried_cm-1": {"50%": 105, "90%": 317}, "percent_of_heat_by_frequency_cm-1": {"0 to 50": 18, "50 to 100": 31, "100 to 150": 18, "150 to 200": 9, "200 to 250": 7, "250 to 300": 6, "300 to 350": 4, "350 to 400": 3, "over 400": 4}, "percent_of_heat_by_branch": {"1": 21, "2": 24, "3": 23, "4": 3, "5": 5, "6": 3, "7 to 36": 21}, "modes_that_carry_the_most_heat": [{"branch": 3, "at": "q = (1/9, 0, 0)", "equivalent_wavevectors": 2, "frequency_cm-1": 72, "speed_km_per_s": 8.6, "lifetime_ps": 20, "percent_of_heat": 4.2}, {"branch": 3, "at": "q = (1/9, 0, 1/9)", "equivalent_wavevectors": 4, "frequency_cm-1": 105, "speed_km_per_s": 8.8, "lifetime_ps": 8.4, "percent_of_heat": 2.9}, {"branch": 3, "at": "q = (0, 0, 1/9)", "equivalent_wavevectors": 2, "frequency_cm-1": 70, "speed_km_per_s": 9.1, "lifetime_ps": 13, "percent_of_heat": 2.7}, {"branch": 1, "at": "q = (1/9, 1/9, 0)", "equivalent_wavevectors": 4, "frequency_cm-1": 43, "speed_km_per_s": 4.1, "lifetime_ps": 33, "percent_of_heat": 2.5}, {"branch": 3, "at": "q = (0, 1/9, 0)", "equivalent_wavevectors": 2, "frequency_cm-1": 58, "speed_km_per_s": 8.5, "lifetime_ps": 15, "percent_of_heat": 2.4}, {"branch": 2, "at": "q = (0, 0, 1/9)", "equivalent_wavevectors": 2, "frequency_cm-1": 41, "speed_km_per_s": 5.3, "lifetime_ps": 32, "percent_of_heat": 2.2}, {"branch": 2, "at": "q = (0, 1/9, 1/9)", "equivalent_wavevectors": 4, "frequency_cm-1": 49, "speed_km_per_s": 4.6, "lifetime_ps": 25, "percent_of_heat": 2.2}, {"branch": 2, "at": "q = (0, 1/9, 0)", "equivalent_wavevectors": 2, "frequency_cm-1": 31, "speed_km_per_s": 4.5, "lifetime_ps": 49, "percent_of_heat": 2.1}], "heat_capacity_weighted_anharmonic_linewidth_percent_of_frequency": 2.8, "cubic_forces_at_classical_thermal_displacements_percent_of_harmonic": 14, "four_phonon_percent_of_heat_carrying_phonons_scattering": 6, "tunnelling_percent_of_conductivity": 10}, "measured": ["Measured on TiO2 (P42/mnm): thermal conductivity 8.4 W/(m K) (polycrystal, 300 K, sample density 4157 kg/m3).", "Measured on TiO2 (phase not stated): thermal conductivity 0.088 W/(cm K) (in the basal plane, 293 K).", "Measured on TiO2 (rutile, P42/mnm): thermal conductivity 12.9 W/(m K) (along c, 298 K).", "Measured on TiO2 (phase not stated): thermal conductivity 8.4 W/(m K) (300 K, not direction-resolved).", "Measured on TiO2 (rutile, P42/mnm): thermal conductivity 7 W/(m K) (in the basal plane, 300 K).", "Measured on TiO2 (rutile, P42/mnm): thermal conductivity 9.69 W/(m K) (single crystal, along c, 311 K, high vacuum apparatus).", "Measured on TiO2 (phase not stated): thermal conductivity 0.09 W/(cm K) (273 K).", "Measured on TiO2 (rutile, P42/mnm): thermal conductivity 9 W/(m K) (in the basal plane, 273 K).", "Measured on TiO2 (tetragonal): thermal conductivity 13 W/(m K) (single crystal, along c, 298 K)."], "ground_state": {"method": "r²SCAN", "program": "dft", "energy_above_hull_meV_per_atom": 8, "magnetic_order": "none"}, "notes_on_the_results": {"notes": ["The conductivity would be 6% higher without four-phonon scattering, and unchanged in the relaxation-time approximation.", "Our own correction for the longest sound waves, which phono3py's mesh samples poorly, gives 14% of the conductivity.", "Tunnelling isn't calculated again for the mean values without four-phonon scattering, with one isotope of each element and in grains, but is held at 0.75 W/(m K).", "By the fitted force constants, the lowest optical mode at Γ is 154 cm⁻¹, moving the atoms mostly along a, with 95% of its kinetic energy on Ti; and the lowest mode of the waves that double the cell, at q = (0, 1/2, 0), is 99 cm⁻¹, with 83% of its kinetic energy on Ti and 17% on O.", "A separate calculation of its harmonic spectrum, by frozen waves, found no imaginary mode at its own wavevectors.", "The remaining notes are on the crystal's structure and ground state.", "The crystal lies 8 meV per atom above another structure of this formula, a measured one (COD 7206075) in space group I4_1/amd."]}, "run_times": {"this_property": ["Drawing of randomly displaced supercells: 2 s on 4 vCPUs (AMD EPYC).", "r²SCAN single point, 40 runs: from 8 s (48 atoms, 12 k-points) to 14 s (60 atoms, 2×2×2 k-mesh) on 16 vCPUs (AMD EPYC), summing to 7.0 min.", "r²SCAN single point, 82 runs: from 6 s (36 atoms, 2×2×2 k-mesh) to 26 s (60 atoms, 6 k-points) on 4 vCPUs (AMD EPYC), summing to 21 min.", "r²SCAN DFPT permittivity and Born charges with their ground state (12 atoms, 72 k-points, further k-points of its own for the field's response): 8 s on 16 vCPUs (AMD EPYC).", "phono3py and FourPhonon, phonon Boltzmann transport with three-phonon scattering and randomly sampled four-phonon processes, after a fit of force constants to given forces (12 atoms, 729 three-phonon q-points): 4.1 min on 16 vCPUs (AMD EPYC).", "Together these used 4.4 vCPU-hours."]}}